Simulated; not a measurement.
{"formula": "AgInS2", "space_group": "I-42d", "property": "barrier to an ion's migration", "of": {"ion": "Ag", "charge": 1, "mechanism": "vacancy", "path": "the easiest"}, "method": {"name": "r²SCAN in a supercell, on paths from nudged elastic bands in the learned potential PET-MAD", "program": "The DFT code, with UPET 0.3.1 and ASE 3.30 for the paths", "known_error": "For vacancies of singly charged cations in eleven crystals in our tests, plain r²SCAN missed measured barriers by 0.1 eV on average, and at worst by 0.3 eV."}, "notes": ["The barrier is the least energy, above the lowest form of one isolated vacancy, at which the hops that were found join into an endless path. The energy to make the vacancy, its binding to other defects, and zero-point motion are left out.", "The supercell has 64 atoms and repeats every 11.8 Å, with the crystal's lattice held. The vacancy is made by removing Ag⁺, against a uniform background charge, so no polaron goes with it.", "The potential's own values, the neighbours at the saddle and the size corrections come from structures that the learned potential PET-MAD relaxed and DFT didn't. The potential was trained on r²SCAN, and has no notion of charge.", "Each energy has its own size correction, for the strain between the defect and its periodic copies, which the potential finds in a cell of 320 atoms.", "Fixed settings of the search for hops, unless a run says otherwise: BFGS relaxes the defect's forms to 0.015 eV/Å or for 150 steps, whichever comes first. A band starts with 5 to 9 images between its ends, and has springs of 1 eV/Å² and the improved tangent. FIRE moves it to 0.3 eV/Å or for 25 steps, and then, with its top image climbing and looser limits for the others, to 0.04 eV/Å or for 80 steps. A band that passes a resting place is split there. A top image that hasn't settled is then moved on its own, by BFGS. A hop is given up if its ends relax to other places, if over 0.12 eV/Å is left on its top image, or if an atom jumps over 2.2 Å between images. In a larger cell BFGS relaxes each form and saddle to 0.01 eV/Å or for 110 steps, with a saddle kept from moving along its band. Any band still running 120 minutes into the search is stopped, and so is any relaxation at 180 minutes.", "Fixed settings of DFT's correction of a hop: it takes up to 10 quasi-Newton steps, which start from the potential's force constants and move no atom over 0.2 Å. They end once the next is predicted to change the energy by under 0.02 eV, or 0.06 after the last that is allowed, and that change is added. A saddle whose first forces reach 0.15 eV/Å (rms) is also tested by a step off it, if any step is left.", "The remaining notes are on the crystal's structure and ground state.", "r²SCAN puts Cu's and Ag's filled d levels too high, so such a compound's gap is typically 0.6 to 1.1 eV too narrow, and can close."], "caution": "Some of these results are doubtful; see the notes after them.", "values": {"barrier_eV": 0.56, "path_crosses_the_crystal": "in all three directions", "hops_calculated_in_DFT": [{"between": "two Ag sites", "length_Å": 4.09, "direction": "along ⟨201⟩", "saddle_above_the_lowest_form_eV": 0.56}], "neighbours_of_the_moving_ion": {"at_the_limiting_saddle": "3 S at 2.47 to 2.75 Å, 2 more S at 2.94 Å and 2 In at 3.20 Å", "nearest_other_atom_there": "S at 3.83 Å", "nearest_S_there_had_they_not_moved": "2.20 to 2.98 Å", "nearest_S_when_it_is_on_its_lattice_site": "4 at 2.56 Å"}, "size_correction_in_the_barrier_eV": 0.0, "by_the_learned_potential_alone": {"barrier_eV": 0.54, "energies_along_the_limiting_hop_without_size_correction_eV": [0.0, 0.09, 0.25, 0.45, 0.54, 0.44, 0.24, 0.08, 0.0], "limiting_hop_bows_by_Å": 0.7}}, "structure": {"cell": {"a": 5.897, "c": 11.328}, "sites": [["Ag", "4a", 0, 0, 0], ["In", "4b", 0, 0, 0.5], ["S", "8d", 0.2618, 0.25, 0.125]], "relaxed_in": "r²SCAN", "starting_structure": "a measured one from the Crystallography Open Database"}, "ground_state": {"method": "r²SCAN", "program": "dft", "energy_above_hull_meV_per_atom": 0, "magnetic_order": "none"}, "notes_on_the_results": {"notes": ["For the vacancy and the saddle, DFT's energy is that of a structure which the potential relaxed and DFT didn't, since DFT's forces on it were already small.", "On the potential's vacancy and saddle, r²SCAN found forces of 0.04 eV/Å (rms), so small that the energy to be gained by relaxing was only estimated.", "In the supercell the potential has 0.54 eV for the saddle that limits its own easiest path, and on the same structures, with no atom moved, a second potential, PET-OMat, has 0.61 eV.", "The search follows a limited number of forms and hops, and can miss a lower path. Of 2 candidate hops, 1 was followed to a saddle."]}, "run_times": {"this_property": ["The learned potential PET-MAD, relaxations and nudged elastic bands for a vacancy's hops (63 atoms, at least 1 path, minima and saddles relaxed again with 319 atoms): 57 s on 16 vCPUs (Intel Xeon).", "The learned potential PET-MAD, finite-difference Hessian to precondition DFT's steps, 2 runs (63 atoms): 56 s each on 4 vCPUs (AMD EPYC).", "r²SCAN single point, 2 runs (63 atoms, 4 k-points, charged cell): 13 to 24 s each on 16 vCPUs (AMD EPYC).", "Together these used 33 vCPU-minutes."]}}